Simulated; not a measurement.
{"formula": "BiMnSnO6", "space_group": "P4_2nm", "property": "surface energy and band edges", "of": {"face": "(2 1 0)", "terminations": ["O, with O at 0.14 Å, O (out of BiMnSnO2) at 0.22 Å and BiMnSn at 1.35 Å beneath it as cut", "4 O, with O at 0.22 Å, BiMnSnO (out of BiMnSnO2) at 0.37 Å and 3 O at 0.78 Å beneath it as cut"]}, "method": {"name": "r²SCAN on a slab, with HSE06 for the band edges that are marked so", "program": "dft", "known_error": "Magnets with a gap are untested, and on ten faces of other crystals ionisation energies were on average 0.8 eV too low in r²SCAN and 0.4 eV off in HSE06, and up to 1.7 and 1.1 too low."}, "notes": ["The slab was started in the crystal's magnetic order, and no other was tried at the face.", "The band edges given are the crystal's own.", "The surface stress is rough: in our test on one face of a metal, it went from 0.8 to 1.9 N/m with the mesh and the thickness.", "The moments are sizes, for each element's outermost atoms, however deep those lie. Each is within a sphere whose radius is about 0.4 of its atom's shortest bond, so a change in that bond at the face changes the value by that alone.", "The cut isn't flat, but goes round some atoms.", "The cut breaks 3.9 Bi–O (2.17 to 2.18 Å), 3.9 Mn–O (1.93 to 1.94 Å) and 3.9 Sn–O (2.08 Å) bonds per nm², for the two new faces together.", "The slab's two sides differ, so its energy and stress are their means, and any pair of numbers is in the order of the terminations.", "The slab's atoms weren't shaken in DFT, so any distortion that orders the orbitals at the face may have been missed. In our tests with a U on six faces whose ions have a choice of orbitals, shaking lowered two surface energies, by 12 and 23%.", "The slab is bare and stoichiometric. A learned potential (PET-OMat) chose its cut and starting positions, from which r²SCAN relaxed it, with its middle held. A reconstruction may have been missed.", "The remaining notes are on the crystal's structure and ground state.", "A non-collinear magnetic order, of which none was calculated, may be lower.", "r²SCAN can choose the wrong magnetic order, or give one to a crystal that really has none."], "caution": "Some of these results are doubtful; see the notes after them.", "values": {"mean_surface_energy_J_per_m2": 0.85, "ionisation_energy_eV": [6.27, 6.42], "electron_affinity_eV": [6.14, 6.29], "ionisation_energy_hse06_eV": [6.76, 6.89], "electron_affinity_hse06_eV": [6.11, 6.24], "work_function_eV": [6.16, 6.31], "mean_tensile_surface_stress_averaged_over_directions_N_per_m": 1.1, "outer_atoms_move_out_from_slab_middle_A": [{"O": -0.12}, {"O": {"least": -0.14, "greatest": 0.27}}], "moment_within_spheres_of_topmost_atoms_μB": [{"Mn": 1.87}, {"Mn": 1.7}], "their_moment_within_spheres_in_the_crystal_μB": [{"Mn": 2.39}, {"Mn": 2.39}]}, "structure": {"cell": {"a": 4.751, "c": 9.558}, "sites": [["Bi", "2a", 0, 0, 0], ["Mn", "2a", 0, 0, 0.3316], ["Sn", "2a", 0, 0, 0.6687], ["O", "4c", 0.1759, 0.1759, 0.4917], ["O", "4c", 0.1914, 0.1914, 0.1886], ["O", "4c", 0.2125, 0.2125, 0.8258]], "relaxed_in": "r²SCAN", "starting_structure": "a calculated one from the Alexandria database", "slab": {"atoms": 180, "thickness_A": 21.2, "surface_cell": {"a": 9.56, "b": 10.62, "gamma": 90.0}}}, "ground_state": {"method": "r²SCAN", "program": "dft", "energy_above_hull_meV_per_atom": 126, "magnetic_order": "antiferromagnetic"}, "notes_on_the_results": {"notes": ["The surface energy isn't converged with thickness, or else the two slabs' spins or orbitals are in different states: a thinner slab gives 0.92 J/m².", "The slab has no gap. That may be because its faces have states of their own or charge passes between them, but also because its d or f electrons have filled other orbitals than in the crystal, so all its values are doubtful.", "HSE06 was run on a mesh that is coarse for a slab with no gap, so its band edges are less sure.", "In r²SCAN+U (U = 1.7 eV on Mn) the crystal is a metal. Here it's relaxed and cut without the U, which our slabs keep only for closed shells, or for magnets with a clear gap. The slab's d or f electrons may still have settled in other orbitals than the crystal's, which isn't checked directly.", "The values leave out spin–orbit coupling, which takes the crystal's gap from 0.13 to 0.11 eV, and can move both band edges.", "The remaining notes are on the crystal's structure and ground state.", "In its magnetic order, a distortion shifts atoms by up to 0.01 Å, which is averaged out in the structure that is given.", "The ground state's band edges weren't searched for again with spin–orbit coupling, so its gap with that may be too wide.", "Without a U, the gap in r²SCAN of a compound with moments on an open d shell can be several times too narrow."]}, "run_times": {"this_property": ["The learned potential PET-OMat, first guess at the structure, which DFT may not use (36 atoms): 10 s on 4 vCPUs (AMD EPYC).", "The learned potential PET-OMat, screening and relaxations of candidate slabs, 5 runs: from 10 s (at most 96 atoms) to 9.6 min (at most 200 atoms, 9 faces) on 16 vCPUs (AMD EPYC), summing to 16 min.", "r²SCAN single point, 16 runs (spin-polarised): from 35 s (72 atoms, 8 k-points, cell with vacuum) to 10 min (144 atoms, 9 k-points, cell with vacuum) on 16 vCPUs, summing to 62 min.", "r²SCAN single point, 4 runs (spin-polarised, cell with vacuum): from 16 min (216 atoms, 30 k-points) to 44 min (180 atoms, 36 k-points) on 32 vCPUs (Intel Xeon), summing to 1.9 h.", "r²SCAN relaxation in a fixed cell, 8 runs (spin-polarised, cell with vacuum): from 3.3 min (72 atoms, 15 k-points, 10 steps) to 19 min (216 atoms, 6 k-points, 8 steps) on 16 vCPUs, summing to 74 min.", "r²SCAN relaxation in a fixed cell, 2 runs (spin-polarised, cell with vacuum): 23 min (180 atoms, 16 k-points, 16 steps) and 40 min (216 atoms, 12 k-points, 9 steps) on 32 vCPUs.", "r²SCAN single point with band energies (216 atoms, 30 k-points, bands at 14 k-points, spin-polarised, cell with vacuum): 30 min on 32 vCPUs (Intel Xeon).", "r²SCAN single point with band energies, 4 runs (spin-polarised): from 10 s (36 atoms, 20 k-points, bands at 1 k-point) to 8.2 min (108 atoms, 18 k-points, bands at 22 k-points, cell with vacuum) on 16 vCPUs, summing to 13 min.", "HSE06 single point with band energies, 5 runs (36 atoms, 20 k-points, spin-polarised): from 82 s to 4.6 min (both of those: bands at 4 k-points) on 16 vCPUs, summing to 13 min.", "PBEsol+U single point, 6 runs (36 atoms, 6 k-points, spin-polarised): 14 to 22 s each on 4 vCPUs (Intel Xeon), summing to 2.0 min.", "PBEsol+U search for the lowest filling of the orbitals (36 atoms, 6 k-points, spin-polarised, light settings): 28 s on 4 vCPUs (Intel Xeon).", "HSE06 single point, 2 runs (72 atoms, 8 k-points, spin-polarised, cell with vacuum): 9.0 to 17 min each on 16 vCPUs.", "HSE06 single point (108 atoms, 6 k-points, spin-polarised, cell with vacuum): 17 min on 32 vCPUs (Intel Xeon).", "Together these used 174 vCPU-hours.", "These runs were for 4 cuts of its faces together."]}}